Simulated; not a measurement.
{"formula": "MnIrTe4", "space_group": "P2/m", "property": "relaxed structure and formation energy", "method": {"name": "r²SCAN+rVV10", "program": "dft", "known_error": "On layered crystals in our tests, it missed measured formation enthalpies by 0.08 eV per atom and volumes by 1.9% on average. Its competing phases and elements may have used any of our builds. Put on one zero, their energies agreed within 0.13 meV per atom in nine of ten, but about one magnetic run in fifty ended in another state."}, "notes": ["A learned potential took the relaxation's first steps, and DFT finished it. No distortion of lower symmetry was looked for, except any that an order of spins or orbitals brings, so the crystal may be unstable against one.", "The values with spin–orbit coupling rest on a further run, with no atom moved and the spins started along c. All the others leave it out.", "The hull is built from a list of measured and predicted phases of these elements, in the same method. Most of those were relaxed by a learned potential and then loosely by DFT, which in a few left the potential's cell as it was.", "In our tests the cohesive energies of 22 transition metals missed by 0.4 eV per atom on average, and a compound carries its elements' errors in proportion.", "The states at the Fermi level are averaged over about 0.1 eV.", "A label such as Te1 counts that element's sites, in the structure's order.", "The formation energy is relative to antiferromagnetic δ-Mn (lower in r²SCAN+rVV10 than its usual form), fcc Ir and trigonal Te.", "Our list of phases has no other structure of this formula, so none was compared.", "r²SCAN+rVV10 can give a metal moments that are too large, or that the real one lacks, and can choose the wrong order."], "values": {"formation_energy_eV_per_atom": -0.339, "energy_above_hull_meV_per_atom": 40, "cohesive_energy_eV_per_atom": 3.85, "band_gap_eV": 0.0, "states_at_fermi_level_per_eV_per_atom": 0.36, "unenhanced_sommerfeld_coefficient_mJ_per_K2_per_mol_of_atoms": 0.85, "density_g_per_cm3": 8.26, "volume_Å3_per_atom": 25.37, "magnetic_order": "antiferromagnetic", "kind_of_order_is_decided_in_this_method": true, "net_moment_μB_per_formula_unit": 0.0, "formation_energy_with_spin_orbit_eV_per_atom": -0.334, "band_gap_with_spin_orbit_eV": 0.0, "states_at_fermi_level_with_spin_orbit_per_eV_per_atom": 0.34, "dimensions_of_bonding": 2, "is_polar": false, "nearest_neighbours_Å": {"Ir–Te": 2.65, "Mn–Te": 2.71}, "neighbours": {"Mn": "6 Te (4 at 2.71 and 2 at 2.76 Å) [MnTe₆ octahedron, angles 84 to 96°]", "Ir": "6 Te (2 at 2.65 and 4 at 2.66 Å) [IrTe₆ octahedron, angles 83 to 97°]", "Te1": "2 Ir at 2.66 Å and 1 Mn at 2.76 Å", "Te2": "1 Ir at 2.65 Å and 2 Mn at 2.71 Å"}, "shortest_distances_of_other_pairs_Å": {"Mn–Ir": 3.97, "Mn–Mn": 3.98, "Ir–Ir": 3.98}, "lowest_mixture_of_other_formulas": [{"formula": "IrTe3", "space_group": "P2_1/c", "share_of_atoms": 0.667, "formation_energy_eV_per_atom": -0.284, "structure_is_by_analogy": true}, {"formula": "MnTe", "space_group": "P4/nmm", "share_of_atoms": 0.333, "formation_energy_eV_per_atom": -0.568, "structure_is_from": "our own calculations"}], "energy_above_that_mixture_meV_per_atom": 40}, "structure": {"cell": {"a": 5.558, "b": 3.984, "c": 6.875, "beta": 90.74}, "sites": [["Mn", "1a", 0, 0, 0], ["Ir", "1f", 0, 0.5, 0.5], ["Te", "2m", 0.2536, 0, 0.3483], ["Te", "2n", 0.2519, 0.5, 0.8306]], "relaxed_in": "r²SCAN+rVV10", "before_relaxation": {"source": "a calculated one from the Alexandria database", "space_group": "P2/m", "cell": {"a": 5.717, "b": 3.989, "c": 6.822, "beta": 90.13}, "sites": [["Mn", "1a", 0, 0, 0], ["Ir", "1f", 0, 0.5, 0.5], ["Te", "2m", 0.2478, 0, 0.3403], ["Te", "2n", 0.2488, 0.5, 0.8335]]}}, "notes_on_the_results": {"notes": ["Through its 6 Te, Mn shares edges with 2 Mn and 4 Ir. Through its 6 Te, Ir shares edges with 4 Mn and 2 Ir.", "The strongest bonds, judged by their lengths, form layers, and the shortest contact between those is Te–Te at 3.42 Å.", "The MnTe in the mixture lies 12 meV per atom below its usual form, which is in space group P6_3/mmc (COD 1537607)."]}, "run_times": {"relaxation_and_ground_state": ["The learned potential PET-OMat, first guess at the structure, which DFT may not use (6 atoms): 12 s on 4 vCPUs (AMD EPYC).", "r²SCAN+rVV10 single point (6 atoms, 60 k-points, spin-polarised): 10 s on 4 vCPUs (AMD EPYC).", "r²SCAN+rVV10 single point, 12 runs (spin-polarised, light settings): from 7 s (6 atoms, 320 k-points) to 17 s (12 atoms, 144 k-points) on 16 vCPUs (AMD EPYC), summing to 2.4 min.", "r²SCAN+rVV10 relaxation, 4 runs (spin-polarised): from 25 s (6 atoms, 240 k-points, 7 steps) to 42 s (12 atoms, 294 k-points, 5 steps) on 16 vCPUs (AMD EPYC), summing to 2.1 min.", "r²SCAN+rVV10 single point with band energies (12 atoms, 294 k-points, bands at 211 k-points, spin-polarised): 38 s on 16 vCPUs (AMD EPYC).", "r²SCAN+rVV10 single point with density of states (12 atoms, 72 k-points, 576-point k-mesh for the density of states, spin-polarised): 31 s on 16 vCPUs (AMD EPYC).", "r²SCAN+rVV10+SOC single point with density of states (12 atoms, 72 k-points, 576-point k-mesh for the density of states): 97 s on 16 vCPUs (AMD EPYC).", "Together these used 2.0 vCPU-hours."]}}